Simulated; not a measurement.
{"property": "migration barrier of a dopant or an impurity", "host": "HfZrO4", "host_structure": "ordered ferroelectric", "guest": "Cr", "defect": "interstitial Cr", "charge": 3, "unpaired_electrons": 3, "choice_of_charge": "A rough first look in r²SCAN tried the charges +3, +2, +1 and 0. This one was taken as the lowest of those over part of the gap. It needn't be the stable one at a given Fermi level.", "definition": "The highest point of the lowest path that was found on which the guest can travel without end in at least one direction, counted from the defect's lowest form (a form is a relaxed local minimum), at a fixed charge and spin. As for diffusion in equilibrium, the path needn't pass through that form, though a guest that starts there has to get out of it first. The guest may take a host atom's site while that atom stays beside it (within 3.3 Å for the lowest form, unless the path has a lower one, and about 4.7 Å on the way, or 0.3 Å more in the larger cell). It leaves out the energy to form the defect, and any trapping at others.", "method": "Plane-wave PAW DFT in our DFT code, on the host's r²SCAN lattice, with the supercell fixed and all atoms free. Forms were relaxed from many starts and joined by climbing-image elastic bands, in r²SCAN at 420 eV, in 96 sites with one mean-value k-point. The search then went on from its low forms and hops in 240 sites with the Γ point. In all it took 193 relaxations and 163 bands in r²SCAN. r²SCAN's barrier is from single points on the deciding structures, at 520 eV with one mean-value k-point. HSE06's adds to each of those the change from r²SCAN to HSE06 in the 96-site cell, where both relaxed the forms and the bands. HSE06 had no search of its own. The number of unpaired electrons was held, and a path on which it changes could be lower. A charged cell has a uniform background, and no correction, which would nearly cancel in a barrier. There is no zero-point, thermal, spin–orbit or added dispersion term.", "known_errors": "Against measured barriers of interstitials, r²SCAN missed 13 in covalent semiconductors, mostly silicon, by 0.11 eV on average (at worst 0.75 too low); 5 of H, Li and He in TiO₂, SnO₂ and In₂O₃ by 0.42 eV on average (at worst 1.15 too low); and 10 loosely measured ones, most in nitrides, by 0.43 eV on average (at worst 1.15 too low). HSE06 did about as well. None was of a halogen or in HfO₂, ZrO₂ or Al₂O₃, and a measured barrier can include trapping or be along a harder direction. The search can miss a lower form or path. A second one, with other random starts and twice the effort, moved 3 of 97 barriers by over 0.1 eV. VASP, on the same structures, came within 0.02 eV of 18 r²SCAN barriers of closed-shell defects in hosts with a gap, on average, and 0.11 at worst.", "migration_barrier_eV": {"r2SCAN": 3.29, "HSE06": 3.56}, "r2SCAN_barrier_is_for_travel": "along [1 0 0]", "directions": {"about": "These are r²SCAN's as relaxed, and those by extent count from form A. Directions and planes are in the conventional cell, and stand for their equivalents, which together may span more dimensions than one path does. All but the lowest had a lighter search, and so are upper bounds.", "r2SCAN_barriers_by_extent_of_travel_eV": {"along [1 0 0]": 3.29, "within the (0 1 0) plane": 3.85, "in all three dimensions": 4.0}}, "path": {"about": "Structures and energies here are r²SCAN's as relaxed, before the final single points, and energies count from form A. A letter stands for all of a form's copies by symmetry, and a hop may be taken either way. Up to five of the lowest forms are listed, with those on the path. Other atoms than those named may lie well off their sites.", "forms": {"A": {"r2SCAN_energy_eV": 0.0, "is": "Cr between the sites. Nearest to the guest are 6 O at 1.88 to 1.99 Å."}, "B": {"r2SCAN_energy_eV": 0.12, "is": "Cr between the sites. Nearest to the guest are 6 O at 1.88 to 1.99 Å."}, "C": {"r2SCAN_energy_eV": 1.93, "is": "Cr 0.8 Å from a site of Hf, with a displaced Hf atom 2.6 Å from it. Nearest to the guest are 5 O at 1.86 to 2.06 Å."}, "D": {"r2SCAN_energy_eV": 1.96, "is": "Cr between the sites. Nearest to the guest are 6 O at 1.84 to 2.03 Å."}, "E": {"r2SCAN_energy_eV": 2.07, "is": "Cr 0.8 Å from a site of Zr, with a displaced Zr atom 2.6 Å from it. Nearest to the guest are 5 O at 1.85 to 2.06 Å."}, "F": {"r2SCAN_energy_eV": 2.94, "is": "Cr between the sites. Nearest to the guest are 5 O at 1.81 to 2.06 Å."}, "G": {"r2SCAN_energy_eV": 2.96, "is": "Cr between the sites. Nearest to the guest are 6 O at 1.83 to 2.09 Å."}}, "hops": [{"hop": 1, "between": ["A", "B"], "largest_moves": "Cr by 2.9 Å", "r2SCAN_energies_along_it_eV": [0.0, 1.68, 2.9, 2.89, 3.26, 2.57, 0.96, 0.12]}, {"hop": 2, "between": ["B", "G"], "largest_moves": "Cr by 0.9 Å, O by 0.9 Å, O by 0.8 Å, O by 0.8 Å and O by 0.8 Å", "r2SCAN_energies_along_it_eV": [0.12, 0.58, 1.79, 2.55, 3.07, 2.96]}, {"hop": 3, "between": ["G", "F"], "largest_moves": "O by 0.8 Å, O by 0.6 Å and Cr by 0.4 Å", "r2SCAN_energies_along_it_eV": [2.96, 3.03, 3.09, 3.0, 2.94]}, {"hop": 4, "between": ["F", "A"], "largest_moves": "Cr by 1.9 Å", "r2SCAN_energies_along_it_eV": [2.94, 3.29, 3.03, 2.14, 0.97, 0.34, 0.0], "is_the_highest": true, "its_moments_or_occupations_change_on_the_way": true}], "a_sequence_of_hops_that_repeats": [1, 2, 3, 4], "at_the_highest_saddle": "Nearest to the guest are 4 O at 1.81 to 1.85 Å."}, "r2SCAN_as_relaxed_by_sites_in_the_supercell_eV": {"96": 3.09, "240": 3.29, "96, for the larger cell's form and saddle": 3.33}, "structures": {"about": "The cells are the host's r²SCAN ones. The atoms are those within 4.5 Å of the guest, in Å from it, as r²SCAN relaxed them. The saddle needn't lie beside the lowest form.", "space_group": "Pc (7)", "conventional_cell_ang": [[5.079, 0.0, 0.0], [0.0, 5.051, 0.0], [-0.016, 0.0, 5.266]], "supercell_ang": [[10.173, -10.103, -5.266], [-10.173, -10.103, 5.266], [-5.046, -10.103, -10.531]], "lowest_form": ["Cr 0.00 0.00 0.00", "O -0.98 0.90 -1.33", "O 0.99 -1.22 1.13", "O -1.44 -1.22 0.47", "O 1.41 1.37 0.04", "O -0.83 1.28 1.26", "O 0.87 -1.17 -1.35", "Hf -0.17 -0.23 2.61", "Hf -0.24 2.70 -0.48", "Zr 2.68 -0.06 -0.75", "Hf -0.19 -2.77 -0.42", "O -1.47 -1.55 -2.09", "Zr -2.87 -0.26 -0.82", "Hf -0.16 -0.22 -3.10", "O 1.70 0.79 -2.57", "O 1.60 0.82 2.85", "O -3.46 1.45 0.10", "O 3.60 -1.29 0.61", "Zr 2.31 2.48 1.92", "O 1.61 -3.56 0.13", "O -0.94 -3.60 1.31", "O -1.49 -1.64 3.32", "Zr 2.34 -2.61 1.95", "O 1.05 3.81 0.83", "O 1.08 3.49 -1.80", "O 1.08 -1.56 3.65", "Zr -2.78 2.43 1.90", "O -1.49 3.83 0.67", "Zr -2.76 -2.61 1.88", "O -4.01 -1.22 0.82", "O -1.02 0.84 4.07", "O -0.91 1.46 -3.93", "O -1.47 3.49 -2.02", "O 3.95 1.31 1.14", "O 3.56 -1.54 -2.04", "O -3.50 0.75 -2.55", "O -3.46 0.73 2.74"], "highest_saddle": ["Cr 0.00 0.00 0.00", "O 0.86 1.26 -0.98", "O 0.76 0.30 1.63", "O -0.21 -1.82 0.20", "O -1.55 0.91 0.43", "Hf -1.61 -0.93 1.64", "Zr 1.60 -0.61 -2.04", "O -1.74 0.31 -2.07", "Zr 1.40 2.25 1.01", "Hf -1.25 2.18 -1.40", "O 2.41 -1.56 -0.32", "O -2.62 -1.66 -0.15", "O -0.12 -1.93 2.70", "O 0.09 -2.00 -2.65", "O 3.20 1.11 0.43", "O 0.00 3.44 -0.11", "Zr 1.31 -3.08 1.03", "Hf -1.27 -3.04 -1.28", "O 0.62 0.37 -3.53", "O -2.03 0.32 3.13", "O 0.03 3.01 2.56", "Zr 1.29 -0.67 3.68", "O 2.51 -2.00 2.37", "Hf 3.78 -0.62 1.32", "O 3.34 0.37 -2.30", "O 0.54 -3.99 -0.78", "O 0.01 3.06 -2.75", "Hf -1.22 -0.66 -3.92", "O -2.53 3.32 -0.22", "Zr -3.81 -0.68 -1.61", "O -2.49 -2.01 -2.83", "O -2.71 -2.25 2.56", "O 2.59 3.50 -0.23", "O 3.10 0.38 3.07"]}, "warnings_in_any_run_including_those_set_aside": {"cutoff_below_recommended": "The cutoff of 420 eV is below the recommended 500 eV.", "changed_orbitals": "An atom's p, d or f electrons moved to other orbitals or atoms between two SCF runs.", "changed_spin": "The magnetic moment of an atom or the cell changed by 0.6 Bohr magnetons between two SCF runs.", "neb_electronic_states": "The barrier may be based on energies from two different electronic states.", "neb_end_point": "The first end point has a residual force of 0.131 eV/Å, so the barrier from this end point is underestimated.", "barrier_in_doubt": "The path is highest at an end point, so it has no barrier, to the accuracy of force_tolerance."}, "run_times": ["a first look at one charge, with several r²SCAN relaxations side by side, in our DFT code (97 atoms): 1,144 s on 16 vCPUs (AMD EPYC).", "a stretch of the search, which is many r²SCAN relaxations and elastic bands, in our DFT code, 14 runs (97 to 241 atoms): 4,658 to 7,409 s each on 16 vCPUs (AMD EPYC).", "r²SCAN single point, in our DFT code, 4 runs (97 atoms): 21 to 70 s each on 16 vCPUs (AMD EPYC).", "r²SCAN single point, at the higher cutoff and on the finer mesh, in our DFT code, 5 runs (241 atoms): 214 to 285 s each on 16 vCPUs (AMD EPYC).", "relaxations in r²SCAN and then in HSE06, in our DFT code, 2 runs (97 atoms): 289 to 317 s each on 16 vCPUs (AMD EPYC).", "elastic bands in r²SCAN and then in HSE06, with their ends' relaxations, in our DFT code, 3 runs (97 atoms): 2,034 to 3,013 s each on 16 vCPUs (AMD EPYC).", "HSE06 single point, in our DFT code (97 atoms): 199 s on 16 vCPUs (AMD EPYC)."]}